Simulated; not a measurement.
{"formula": "La12ZnSn3", "space_group": "P4/mmm", "property": "relaxed structure and formation energy", "method": {"name": "r²SCAN", "program": "dft", "known_error": "On alloys and other crystals with few anions or none in our tests, it missed measured formation enthalpies by 0.05 eV per atom and volumes by 1.5% on average. Its competing phases and elements may have used any of our builds. Put on one zero, their energies agreed within 0.13 meV per atom in nine of ten, but about one magnetic run in fifty ended in another state."}, "notes": ["A learned potential took the relaxation's first steps, and DFT finished it. No distortion of lower symmetry was looked for, except any that an order of spins or orbitals brings, so the crystal may be unstable against one.", "The values with spin–orbit coupling rest on a further run, with no atom moved and the spins started along c. All the others leave it out.", "The hull is built from a list of measured and predicted phases of these elements, in the same method. Most of those were relaxed by a learned potential and then loosely by DFT, which in a few left the potential's cell as it was.", "The states at the Fermi level are averaged over about 0.1 eV.", "A label such as La1 counts that element's sites, in the structure's order.", "The formation energy is relative to double hcp La, hcp Zn and grey Sn.", "Our list of phases has no other structure of this formula, so none was compared.", "r²SCAN puts grey tin, the reference for Sn, about 0.1 eV per atom too far below white tin, the metal (against the real difference in Mehl et al., arXiv:2010.07168). So a metal's formation energy can be about 0.1 eV too high for each Sn atom, as our fit to measured intermetallics also finds, with a wide scatter. That changes its energy above the hull only where elemental Sn is a competing phase."], "caution": "Some of these results are doubtful; see the notes after them.", "values": {"formation_energy_eV_per_atom": -0.433, "energy_above_hull_meV_per_atom": 29, "cohesive_energy_eV_per_atom": 4.08, "band_gap_eV": 0.0, "states_at_fermi_level_per_eV_per_atom": 1.29, "unenhanced_sommerfeld_coefficient_mJ_per_K2_per_mol_of_atoms": 3.05, "density_g_per_cm3": 6.82, "volume_Å3_per_atom": 31.77, "magnetic_order": "ferromagnetic", "kind_of_order_is_decided_in_this_method": false, "net_moment_μB_per_formula_unit": 2.02, "formation_energy_with_spin_orbit_eV_per_atom": -0.432, "band_gap_with_spin_orbit_eV": 0.0, "dimensions_of_bonding": 3, "is_polar": false, "nearest_neighbours_Å": {"La–La": 3.51, "La–Zn": 3.51, "La–Sn": 3.56}, "neighbours": {"La1": "8 La at 3.51 Å and 4 Zn at 3.56 Å [cuboctahedron]", "La2, La3 and La5": "4 Sn at 3.56 to 3.58 Å and 8 La at 3.54 to 3.59 Å", "La4": "8 La (2 at 3.51, 2 at 3.54 and 4 at 3.56 Å), 2 Zn at 3.51 Å and 2 Sn at 3.56 Å [cuboctahedron]", "Zn": "12 La (8 at 3.51 and 4 at 3.56 Å) [cuboctahedron]", "Sn1 and Sn2": "12 La at 3.56 to 3.58 Å [cuboctahedron]"}, "lowest_mixture_of_other_formulas": [{"formula": "La3Sn", "space_group": "Pm-3m", "share_of_atoms": 0.75, "formation_energy_eV_per_atom": -0.556, "structure_is_from": "the Materials Project"}, {"formula": "La2Zn", "space_group": "I4/mmm", "share_of_atoms": 0.188, "formation_energy_eV_per_atom": -0.242, "structure_is_by_analogy": true}, {"formula": "La", "share_of_atoms": 0.062}], "energy_above_that_mixture_meV_per_atom": 29}, "structure": {"cell": {"a": 5.037, "c": 20.036}, "sites": [["La", "1a", 0, 0, 0], ["La", "1b", 0, 0, 0.5], ["La", "2g", 0, 0, 0.2462], ["La", "4i", 0, 0.5, 0.1218], ["La", "4i", 0, 0.5, 0.3739], ["Zn", "1c", 0.5, 0.5, 0], ["Sn", "1d", 0.5, 0.5, 0.5], ["Sn", "2h", 0.5, 0.5, 0.2471]], "relaxed_in": "r²SCAN", "before_relaxation": {"source": "a calculated one from the Alexandria database", "space_group": "P4/mmm", "cell": {"a": 5.038, "c": 19.917}, "sites": [["La", "1a", 0, 0, 0], ["La", "1b", 0, 0, 0.5], ["La", "2g", 0, 0, 0.2465], ["La", "4i", 0, 0.5, 0.1224], ["La", "4i", 0, 0.5, 0.374], ["Zn", "1c", 0.5, 0.5, 0], ["Sn", "1d", 0.5, 0.5, 0.5], ["Sn", "2h", 0.5, 0.5, 0.2469]]}}, "notes_on_the_results": {"notes": ["The magnetic order is undecided, since the lowest states are too close to rank with confidence. DFT often gives a metal weak moments that the real one lacks, so this one's may not be real.", "Its states at the Fermi level have no value with spin–orbit coupling, since the ground state and the further runs with it and without it don't all have the same net moment, which may or may not be the coupling's doing."]}, "run_times": {"relaxation_and_ground_state": ["The learned potential PET-MAD, first guess at the structure, which DFT may not use (16 atoms): 17 s on 4 vCPUs (AMD EPYC).", "r²SCAN single point, 30 runs (16 atoms): from 26 s (64 k-points, light settings) to 10 min (64 k-points, spin-polarised, light settings) on 4 vCPUs (Intel Xeon), summing to 1.8 h.", "r²SCAN single point, 40 runs: from 31 s to 7.5 min (both of those: 16 atoms, 64 k-points, spin-polarised, light settings) on 16 vCPUs, summing to 85 min.", "r²SCAN relaxation, 2 runs (16 atoms, 72 k-points): 18 s (4 steps) and 66 s (spin-polarised, 5 steps) on 16 vCPUs (Intel Xeon).", "r²SCAN single point with band energies (16 atoms, 484 k-points, bands at 57 k-points, spin-polarised): 4.0 min on 16 vCPUs (Intel Xeon).", "r²SCAN single point with density of states, 2 runs (16 atoms, 36 k-points, 288-point k-mesh for the density of states, spin-polarised): 71 s to 2.0 min each on 16 vCPUs (Intel Xeon).", "r²SCAN+SOC single point with density of states (16 atoms, 36 k-points, 288-point k-mesh for the density of states): 4.6 min on 16 vCPUs (Intel Xeon).", "Together these used 33 vCPU-hours."]}}